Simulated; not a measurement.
{"formula": "C6H2Cl2INO2", "space_group": "Pnma", "property": "Bader charges", "method": {"name": "r²SCAN+rVV10, with Bader's analysis of the density", "program": "our DFT code", "known_error": "In our tests on over 100 crystals, our DFT code's and VASP's mean charges of an element differed by 0.01 e in the median, and by about 0.3 e at most, in perchlorates, where our DFT code's match a calculation with all the electrons."}, "notes": ["Sites are numbered by element in the order of the structure's list, and are given only where an element's atoms differ by 0.05 e or more.", "A Bader charge is not an oxidation state: in a salt it's usually smaller, and in an alloy it also counts how the atoms share the space.", "Our own script averages the atoms' charges, and gives any maximum of the density on a bond between two like atoms of a non-metal or metalloid to those atoms.", "The values leave out spin–orbit coupling.", "The remaining notes are on the crystal's structure and ground state.", "In a crystal of molecules, the gap in r²SCAN+rVV10 was typically 35 to 45% narrower than by G₀W₀ in our tests."], "structure": {"cell": {"a": 8.718, "b": 6.819, "c": 14.222}, "sites": [["C", "4c", 0.0074, 0.25, 0.0014], ["C", "4c", 0.2181, 0.25, 0.5836], ["C", "4c", 0.2361, 0.25, 0.487], ["C", "4c", 0.351, 0.25, 0.6372], ["C", "4c", 0.3771, 0.25, 0.4411], ["C", "4c", 0.4949, 0.25, 0.5958], ["H", "4c", 0.0968, 0.25, 0.861], ["H", "4c", 0.1056, 0.25, 0.6154], ["O", "8d", 0.0405, 0.0911, 0.4085], ["N", "4c", 0.0945, 0.25, 0.43], ["I", "4c", 0.3944, 0.25, 0.2951], ["Cl", "4c", 0.1894, 0.25, 0.0484], ["Cl", "4c", 0.3414, 0.25, 0.7581]], "relaxed_in": "r²SCAN+rVV10", "starting_structure": "a measured one from the Crystallography Open Database"}, "values": {"mean_charges_e": {"C": 0.07, "H": 0.13, "O": -0.46, "N": 0.41, "I": 0.26, "Cl": -0.21}, "charges_of_unlike_sites_e": {"C1": 0.1, "C2": 0.09, "C3": 0.24, "C4": 0.09, "C5": -0.17, "C6": 0.07}, "mean_basin_volumes_Å3": {"C": 9.7, "H": 5.9, "O": 16.4, "N": 6.6, "I": 42.6, "Cl": 29.3}}, "ground_state": {"method": "r²SCAN+rVV10", "program": "our DFT code", "energy_above_hull_meV_per_atom": 486, "magnetic_order": "none"}, "run_times": {"this_property": ["Our DFT code, r²SCAN+rVV10 single point with Bader charges (56 atoms, 48 k-points): 42 s on 16 vCPUs (Intel Xeon)."]}}